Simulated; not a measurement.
{"formula": "PbScInCl6", "space_group": "P312", "property": "spin–orbit splittings at the band edges", "method": {"name": "r²SCAN with spin–orbit coupling", "program": "dft", "known_error": "In our tests on 11 semiconductors with no atom heavier than tellurium, r²SCAN's split-off energies were typically 5% under the measured ones (in Carrier and Wei, arXiv:cond-mat/0403409), while its gaps are usually too narrow, and its spin splittings have had only one test against measurement (Sakano et al., arXiv:1205.3005)."}, "notes": ["The bands, and so the gap, were made self-consistent with spin–orbit coupling, with no atom moved.", "Coordinates of k are in the reciprocal axes of the conventional cell.", "The remaining notes are on the crystal's structure and ground state.", "The gap of a halide in r²SCAN+rVV10 is typically 25 to 35% too narrow, by our tests."], "values": {"r²SCAN_gap_without_the_coupling_eV": 2.94, "r²SCAN_gap_with_the_coupling_eV": 2.84, "valence_top_at": "near k = (0, 0, 0.46)", "conduction_bottom_at": "near k = (0.21, 0.19, 0.46)", "valence_spin_splitting_meV": 5, "valence_spin_splitting_coefficient_α_eV_Å": 0.06, "conduction_spin_splitting_meV": 110}, "structure": {"cell": {"a": 7.094, "c": 6.312}, "sites": [["Pb", "1a", 0, 0, 0], ["Sc", "1c", "1/3", "2/3", 0], ["In", "1f", "2/3", "1/3", 0.5], ["Cl", "6l", 0.0554, 0.3734, 0.2315]], "relaxed_in": "r²SCAN+rVV10", "starting_structure": "a calculated one from the Alexandria database"}, "ground_state": {"method": "r²SCAN+rVV10", "program": "dft", "energy_above_hull_meV_per_atom": 45, "magnetic_order": "none"}, "notes_on_the_results": {"notes": ["Without the coupling, neither edge is a threefold level that lies clear of the other bands, so no split-off energy is given.", "Spins at the valence edge: the band's two branches lie 4.6 meV apart. The edge lies 0.042 Å⁻¹ from A, where time reversal makes them meet, and 1.3 meV higher than the band there. Near A they part by 2αk, with a linear coefficient α of 0.06 eV Å in every direction. The spins point towards the point or away from it, in a radial pattern, one way where k lies along [0 0 1] and the other way where it lies across that. Their component along any one axis makes up at most 35% of their squared length, with each direction of k weighted by its splitting squared. Rashba's pattern makes up 0% of the spins' squared length, with the same weights.", "Spins at the conduction edge: the band's two branches lie 107 meV apart. The edge is a valley away from the k-points at which time reversal makes them meet, so it has no linear coefficient. Of such points the band comes nearest to the edge at Γ, 73 meV higher, near which its branches part by 2αk, with α of 0.06 eV Å across [0 0 1] and under 0.05 along it."]}, "run_times": {"this_property": ["r²SCAN single point, 2 runs (9 atoms): 12 s (4×4×4 k-mesh) and 21 s (150 k-points) on 4 vCPUs (Intel Xeon).", "r²SCAN single point with band energies, 2 runs (9 atoms, 4×4×4 k-mesh): 21 s (bands at 22 k-points) and 28 s (bands at 49 k-points) on 4 vCPUs (Intel Xeon).", "r²SCAN+SOC single point with band energies (9 atoms, 4×4×4 k-mesh, with a search for the band edges over many further k-points): 32 s on 16 vCPUs (Intel Xeon).", "Together these used 14 vCPU-minutes."]}}